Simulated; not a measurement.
{"formula": "TbFeO3", "space_group": "Pnma", "property": "the electronic and static permittivities, Born charges and optical vibrations at Γ", "method": {"name": "the dielectric response, starting from the crystal as relaxed in r²SCAN+rVV10", "program": "our DFT code", "run_in": "r²SCAN+rVV10, with HSE06's ε∞", "as_run": ["Our DFT code calculated the vibrations at Γ and the Born charges in r²SCAN+rVV10, from the forces and the Berry phases with atoms moved, for the relaxed crystal, in its magnetic order. Perturbation theory here doesn't take that functional with spin, so the electronic permittivity is HSE06's, on the same structure. In our tests HSE06's electronic permittivity was 5% below the measured one in MnO, and 7 to 25% below PBEsol+U's in four oxides."], "by_quantity": ["birefringence: HSE06, on the structure from r²SCAN+rVV10, of the electrons alone, at long wavelengths; in size", "electronic permittivity: HSE06, on the structure from r²SCAN+rVV10", "refractive index: HSE06, on the structure from r²SCAN+rVV10, of the electrons alone, at long wavelengths"], "in_general": "Perturbation theory gives the electronic permittivity and, except in most magnets, the Born charges. Where it can't take the ground state's functional, another stands in. Harmonic vibrations give the ions' part. Against measurements, r²SCAN's electronic permittivity was typically 5% off (HSE06's 2%), at worst 31% high or 66% low, and the top frequency 3%. Across 120 crystals, r²SCAN's static permittivity was typically 4% off below 20, and 21% above. Our DFT code gives the electrons' response and force constants. A repeat uses VASP. Our own scripts take slopes where runs give only forces or Berry phases, impose symmetry and sum rules, find the modes, and apply Gonze and Lee's formulas.", "caveats": ["Our PAW files hold the 4f electrons of Tb in the core, as those of a trivalent ion, so its 4f moments and levels are left out unless a method treats that shell by name."]}, "notes": ["Our DFT code calculated the vibrations at Γ and the Born charges in r²SCAN+rVV10, from the forces and the Berry phases with atoms moved, for the relaxed crystal, in its magnetic order. Perturbation theory here doesn't take that functional with spin, so the electronic permittivity is HSE06's, on the same structure. In our tests HSE06's electronic permittivity was 5% below the measured one in MnO, and 7 to 25% below PBEsol+U's in four oxides."], "values": {"electronic_permittivity": "5.01 (in HSE06, on the structure from r²SCAN+rVV10)", "static_permittivity": 26.9, "refractive_index": "2.239 (in HSE06, on the structure from r²SCAN+rVV10)", "birefringence": "0.047 (in HSE06, on the structure from r²SCAN+rVV10)", "lowest_optical_vibration_at_Γ_in_cm⁻¹": "83 (in r²SCAN+rVV10)", "highest_vibration_at_Γ_without_the_longitudinal_shift_in_cm⁻¹": "638 (in r²SCAN+rVV10)", "highest_vibration_at_Γ_with_the_longitudinal_shift_in_cm⁻¹": 685}, "structure": {"cell": {"a": 5.597, "b": 7.581, "c": 5.263}, "sites": [["Tb", "4c", 0.0698, 0.25, 0.4811], ["Fe", "4a", 0, 0, 0], ["O", "4c", 0.464, 0.25, 0.6078], ["O", "8d", 0.1961, 0.5554, 0.6932]], "relaxed_in": "r²SCAN+rVV10", "starting_structure": "a measured one from the Crystallography Open Database"}, "notes_on_the_results": {"notes": ["Electronic permittivity ε∞, with the ions held: 5.12 along a, 4.91 along b and 5.01 along c, with a mean of 5.01. Well below the gap and above the vibrations, the mean gives a refractive index of 2.239, and the birefringence is 0.047.", "Born charges in e, as means over directions: Tb +3.89, Fe +4.32, O1 −2.75 (principal values −3.44, −2.81 and −2.00), O2 −2.73 (principal values −3.56, −2.41 and −2.21).", "Static permittivity, with the ions free and the cell held: 26.4 along a, 26.4 along b and 27.7 along c, with a mean of 26.9. Of the 21.8 that the ions add to the mean, 4.03 comes from the vibration at 240 cm⁻¹ (kinetic energy 60% Fe and 37% O), 3.41 from that at 238 cm⁻¹ (59% O and 36% Fe) and 3.00 from that at 308 cm⁻¹ (57% Fe and 41% O). The lowest vibration that adds 0.1 or more is at 169 cm⁻¹ (53% O, 27% Fe and 20% Tb), and adds 2.80. The polar vibrations' mean frequency, weighted by what each adds and taken over inverse squares, is 238 cm⁻¹.", "Optical vibrations at Γ, without the longitudinal shift, run from 83 to 638 cm⁻¹, and number 57. The lowest one's kinetic energy is 81% Tb, and the highest one's 100% O. With the field that a long polar wave brings, the highest frequency in any direction is 685 cm⁻¹, and that vibration's kinetic energy is 81% O and 15% Fe.", "For comparison, the crystal was relaxed again and calculated wholly in PBEsol, with a U of 3.5 eV on Fe, without dispersion forces. Its volume there is 0.5% larger. That gives a mean electronic permittivity of 6.45 and a static one of 26.6, with the lowest vibration at 78 cm⁻¹."]}, "run_times": {"this_calculation": ["Our DFT code, r²SCAN+rVV10 finite-difference Γ-point phonons with their ground state (20 atoms, 72 k-points, spin-polarised): 31 min on 16 vCPUs (Intel Xeon).", "Our DFT code, r²SCAN+rVV10 single point with Berry-phase polarisation, 18 runs (20 atoms, 144 k-points, spin-polarised): 65 s to 3.9 min each on 16 vCPUs, summing to 43 min.", "Our DFT code, HSE06 single point (20 atoms, 24 k-points, spin-polarised): 3.2 min on 16 vCPUs (AMD EPYC).", "Our DFT code, HSE06 DFPT permittivity and Born charges with their ground state (20 atoms, 24 k-points, spin-polarised): 9.5 min on 32 vCPUs (Intel Xeon).", "Our DFT code, PBEsol+U single point (20 atoms, 54 k-points, spin-polarised): 32 s on 4 vCPUs (AMD EPYC).", "Our DFT code, PBEsol+U single point (20 atoms, 180 k-points, spin-polarised): 16 s on 16 vCPUs (AMD EPYC).", "Our DFT code, PBEsol+U relaxation (20 atoms, 54 k-points, spin-polarised, 6 steps): 22 s on 16 vCPUs (AMD EPYC).", "Our DFT code, PBEsol+U single point with band energies, 2 runs (20 atoms, 180 k-points, spin-polarised): 12 s (bands at 5 k-points) and 22 s (bands at 102 k-points) on 16 vCPUs (AMD EPYC).", "Our DFT code, PBEsol+U DFPT Γ-point phonons, permittivity and Born charges with their ground state (20 atoms, 72 k-points, 288-point k-mesh for the field's response in a reduced basis, spin-polarised): 24 min on 16 vCPUs (Intel Xeon).", "Together these used 32 vCPU-hours."]}}